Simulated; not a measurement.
{"property": "capture of carriers at a defect's level", "host": "rutile GeO₂", "formula": "GeO2", "space_group": "P4_2/mnm", "defect": "Zn on a site of Ge", "symbol": "Zn_Ge", "level": "(-1/-2)", "series": ["Capture at the levels of Zn_Ge in rutile GeO₂", "Capture at the (-1/-2) level of Zn_Ge in rutile GeO₂, alone and with a neighbouring defect", "Capture at the (-1/-2) level of defects on a site of Ge in rutile GeO₂", "Capture at the (-1/-2) level of Zn on a cation's site, in several hosts"], "method": "Every value is calculated by DFT, and not measured, in our plane-wave PAW DFT code. Each is under its method's name: the screened hybrid HSE06; DD-r²SCAN, which is r²SCAN with a share of 1/ε∞ = 0.249 of unscreened exact exchange; the middle-range hybrid HISS; or plain r²SCAN, whose gap is too narrow. The cell has 144 sites, on r²SCAN's lattice, with one mean-value k-point and smooth cutoffs centred on 510 eV (HSE06 and HISS) and 540 eV (DD-r²SCAN and r²SCAN). Each charge's start came from a search of many sites, shapes and spins in r²SCAN and HSE06. HSE06 relaxed those starts. To find two states that a downhill path joins, one charge's structure is then given the other charge and relaxed. Each method relaxed both states at those spins, and followed each along the line through the minima, with closed shells kept unpolarised. Lower electronic states were searched for at both minima's structures, and not at the other points. The points take a looser SCF tolerance than the default, which moved a test's energy by under 0.2 meV. Where the carrier leaves its orbital on the defect, the difference of the two curves is extended as a straight line. Levels have Kumagai and Oba's correction (Phys. Rev. B 89, 195205), and count from that method's own band edges. The ions beyond the cell are added, as a second vibration that a point charge displaces, to the relaxation energies, Huang–Rhys factors, light, barriers and cross-sections. Cross-sections follow Alkauskas, Yan and Van de Walle (Phys. Rev. B 90, 075202), on each method's anharmonic curves. All take HSE06's electron–phonon coupling with the bands within 26 meV of the edge, uncorrected for the cell's charge, and a point charge's Sommerfeld factor at HSE06's harmonic mean mass. That analysis is by our own code. There is no spin–orbit coupling, dispersion term, vibrational entropy or narrowing of the gap by vibrations.", "lab_check": {"result": "This kind missed most of the marks that were set before it was compared with measurements. Only its levels passed. The figures are HSE06's, mostly for Si, Ge and GaN, and no gate oxide or silicon nitride was checked.", "levels": "Passed in HSE06 and DD-r²SCAN, and missed in the other two. 55 of 57 were found, and missed by 0.13 eV on average (10% of the gap), and by up to 0.67. DD-r²SCAN's missed by 0.13, HISS's by 0.18 and r²SCAN's by 0.28. Differences within a host missed by 0.14 eV, which is 90% of their mean size, though those over 0.2 eV had the right sign in 93% of pairs. The only three in oxides (Ga₂O₃ and ZnO) were all about 0.4 eV too shallow (34 to 71% of their depth). HSE06's gaps of GaN and AlN are 8% too narrow, and the other hybrids' 5 to 16% too wide. Oxides' gaps may be further off.", "relaxation_energies": "Missed. 20 were too large by 0.17 eV on average (53% of the measured mean), as an offset and not a factor, and the other hybrids' were larger still. In GaN about 0.07 eV of that comes from how the measured ones are defined. Changes within a host were good to 28%, and those over 0.1 eV had the right sign in 96% of pairs. Ten phonon energies were 37% too low, largely as they leave out the ions beyond the cell.", "light": "Missed. All 16 energies were too low, by 0.45 eV on average (17%; DD-r²SCAN's missed by 12% and HISS's by 11%) and by up to 1.3 in ZnO, though changes over 0.2 eV within a host all had the right sign. Ten widths in GaN were within 11% on average, but their order was unreliable.", "cross_sections": "Missed badly. 30 of 44 got a value. The 16 that release under three times their relaxation energy were off by a median factor of 10, and by up to 10⁵. The other 14 were off by a median factor of about 6,000, and by up to 10¹⁰ or more, nearly all too low, as were all 7 at attractive centres.", "barriers": "Missed. The cross-sections' own had a value for only 11, which missed by 0.02 eV on average, or as much as their size. Of the 16 classical barriers on the curves, 8 were under 0.1 eV, and the rest were 0.12 to 2.3 eV. So a high barrier or a small cross-section here doesn't show that the real capture is slow."}, "known_error": "A random sample, of 69 levels of 25 defects, was repeated in HSE06 in a cell about twice as large, at one k-point. In gaps over 2 eV the levels moved by 0.3% of the gap on average, the relaxation energies by 1.5% of their mean and the barriers by 5% of theirs. In narrower gaps those were 1.3%, 7% and 27%, the last mostly in a few cases. Cross-sections typically moved under twofold, but at worst by over 10⁵ (in Ge). By the later, fuller set of those repeats, about one in nine distances between the minima, and one in seven Huang–Rhys factors, moved by 10% or more. Searching 26 crossings in all coordinates changed their barriers by about 20% of their mean, and lowered 5 by over 0.1 eV. In a small cell, VASP's HSE06 repeated 172 sums of the two relaxation energies to 0.3% of their mean in the wider gaps, and to 0.5% in the narrower. In one more it ended in another electronic state, and was 55% higher. A barrier that rests on an extended curve is rough. Searching 47 defects again, with three times the random moves, found a state that was over 0.1 eV lower at 5 of their 154 stable charges (3%), all in oxides.", "definitions": "Q is the mass-weighted distance along the straight line from the higher charge's minimum (x = 0) to the lower's (x = 1). A charge's relaxation energy is its energy at the other's structure above its own minimum. Its phonon energy is from the cell's curvature along Q about that minimum, and its Huang–Rhys factor counts the phonons in its relaxation. A barrier on the curves is the least classical energy at which the two states meet, with the carrier at its band's edge. Tunnelling or a crossing off the line can make a real activation energy far lower, and a repulsive centre's field adds to it. Marcus's is (released − λ)²/4λ, for the mean relaxation energy λ, where the two are within twofold. A capture is inverted if it releases more than the final charge's relaxation energy. Light's energies are vertical ones, between the level and that band's edge. They're given where they lie in the gap and both charges keep the carrier on the defect, and don't show that it glows. A width is at half height, for a Gaussian. It takes one vibration along the line for all those in the cell, and so is narrower than they would give wherever soft and stiff ones both take part. A cross-section is for direct capture by many phonons alone, into one final structure, and is the coefficient over √(3kT/m), with the density-of-states mass. It leaves out capture through excited or hydrogen-like states, other vibrations, Auger capture and light, so a real one can be far larger. The carrier is taken to be in its band, though many oxides trap holes by themselves. A host's atom between the sites, with an empty site beside it, has sometimes just swung aside by about 1 Å, with its bonds whole. A small v is a vacancy.", "band_gap_eV": {"HSE06": 3.77, "DD-r²SCAN": 5.0, "HISS": 5.04, "r²SCAN": 2.5}, "level_above_valence_band_eV": {"HSE06": 0.99, "DD-r²SCAN": 1.46, "HISS": 1.28, "r²SCAN": 0.6}, "distance_between_the_minima_u½Å": {"HSE06": 0.94, "DD-r²SCAN": 0.97, "HISS": 1.0, "r²SCAN": 0.85}, "longest_move_of_an_atom_Å": {"HSE06": 0.06, "DD-r²SCAN": 0.06, "HISS": 0.07, "r²SCAN": 0.05}, "part_of_each_relaxation_energy_from_ions_beyond_the_cell_eV": 0.32, "states": [{"charge": -1, "net_spin_μB": 1, "structure_in_HSE06": "One Zn lies on a 6-fold site of Ge, with 6 O at 1.95 to 2.02 Å.", "relaxation_energy_eV": {"HSE06": 0.69, "DD-r²SCAN": 0.73, "HISS": 0.77, "r²SCAN": 0.53}, "phonon_energy_meV": {"HSE06": 59, "DD-r²SCAN": 60, "HISS": 62, "r²SCAN": 57}, "Huang_Rhys_factor": {"HSE06": 9.7, "DD-r²SCAN": 10.0, "HISS": 11.0, "r²SCAN": 7.3}}, {"charge": -2, "net_spin_μB": 0, "structure_in_HSE06": "One Zn lies on a 6-fold site of Ge, with 6 O at 2.01 to 2.02 Å.", "relaxation_energy_eV": {"HSE06": 0.74, "DD-r²SCAN": 0.79, "HISS": 0.83, "r²SCAN": 0.65}, "phonon_energy_meV": {"HSE06": 63, "DD-r²SCAN": 65, "HISS": 66, "r²SCAN": 62}, "Huang_Rhys_factor": {"HSE06": 10.0, "DD-r²SCAN": 11.0, "HISS": 11.0, "r²SCAN": 8.9}}], "electron_capture": {"reaction": "Zn_Ge(-1) + e⁻ → Zn_Ge(-2)", "centre": "repulsive", "energy_released_eV": {"HSE06": 2.78, "DD-r²SCAN": 3.54, "HISS": 3.76, "r²SCAN": 1.9}, "Marcus's_barrier_eV": {"HSE06": 1.49, "DD-r²SCAN": "over 2.5", "HISS": "over 2.5", "r²SCAN": 0.72}, "emitted_light_eV": {"HSE06": 2.04, "DD-r²SCAN": 2.75, "HISS": 2.93, "r²SCAN": 1.25}, "its_width_at_0_K_eV": {"HSE06": 0.56, "DD-r²SCAN": 0.58, "HISS": 0.6, "r²SCAN": 0.53}, "absorbed_light_that_frees_the_carrier_eV": {"HSE06": 3.47, "DD-r²SCAN": 4.27, "HISS": 4.53, "r²SCAN": 2.44}, "doubts_on_the_cross_section": "In HSE06 the capture releases over three times its relaxation energy, where one vibration gives far too little, and other routes usually take over. The coupling along the line is very weak, as it is where symmetry forbids it, so other vibrations, or a band just past the edge, may carry the capture.", "direct_multiphonon_cross_section_at_300_K_cm²": {"HSE06": "under 1e-24", "DD-r²SCAN": "under 1e-24", "HISS": "under 1e-24", "r²SCAN": "under 1e-24"}, "in_HSE06": {"coupling_eV_per_u½Å": 0.0001, "coupling_taken_at": "Zn_Ge(-2)", "Sommerfeld_factor_at_300_K": 0.049}}, "hole_capture": {"reaction": "Zn_Ge(-2) + h⁺ → Zn_Ge(-1)", "centre": "attractive", "energy_released_eV": {"HSE06": 0.99, "DD-r²SCAN": 1.46, "HISS": 1.28, "r²SCAN": 0.6}, "barrier_rests_on_an_extended_curve_in": "HSE06 and r²SCAN", "barrier_on_the_curves_eV": {"HSE06": 0.04, "r²SCAN": 0.0}, "Marcus's_barrier_eV": {"HSE06": 0.03, "DD-r²SCAN": 0.16, "HISS": 0.07, "r²SCAN": 0.0}, "emitted_light_eV": {"HSE06": 0.3, "DD-r²SCAN": 0.73, "HISS": 0.51, "r²SCAN": 0.07}, "its_width_at_0_K_eV": {"DD-r²SCAN": 0.54}, "absorbed_light_that_frees_the_carrier_eV": {"HSE06": 1.73, "DD-r²SCAN": 2.24, "HISS": 2.11, "r²SCAN": 1.25}, "doubts_on_the_cross_section": "The coupling along the line is very weak, as it is where symmetry forbids it, so other vibrations, or a band just past the edge, may carry the capture. An attractive centre often captures much faster through its hydrogen-like states.", "direct_multiphonon_cross_section_at_300_K_cm²": {"HSE06": 4.3e-22, "DD-r²SCAN": 2.8e-23, "HISS": 1.7e-22, "r²SCAN": 7.4e-22}, "its_range_among_the_hybrids_in_decades": 1.2, "in_HSE06": {"coupling_eV_per_u½Å": 0.0, "coupling_taken_at": "Zn_Ge(-1)", "Sommerfeld_factor_at_300_K": 28.0, "coefficient_at_300_K_cm³_per_s": 4.4e-15, "cross_section_cm²": {"150 K": 8.1e-22, "450 K": 3.1e-22}, "its_activation_energy_near_300_K_eV": -0.02}}, "agreement_between_methods": {"the_level_lies": {"in the gap's lower half": "HSE06, DD-r²SCAN, HISS and r²SCAN"}, "the_lower_barrier_on_the_curves_is": {"the hole's": "HSE06, DD-r²SCAN, HISS and r²SCAN"}, "the_electron's_capture_is": {"inverted": "HSE06, DD-r²SCAN, HISS and r²SCAN"}, "the_hole's_capture_is": {"inverted": "HSE06, DD-r²SCAN, HISS and r²SCAN"}, "range_of_λ_among_the_hybrids_as_percent_of_its_mean": 11}, "atoms_in_HSE06": {"orbital_that_takes_the_carrier": "By Löwdin's projections at x = 0.5 and one k-point, which can make like atoms differ, it has 17% on Zn1 (mostly d), 16% on O4 (mostly p), 16% on O3 (mostly p), 16% on O1 (mostly p) and 16% on O2 (mostly p), and 3% on the half of the atoms that is furthest from the defect.", "bonds_and_near_distances_that_change_most_Å_from_-1_to_-2": ["Ge4–O1 1.867 → 1.808", "Ge2–O2 1.867 → 1.808", "Ge3–O4 1.866 → 1.808", "Ge1–O3 1.866 → 1.808", "O2–Zn1 1.954 → 2.010", "O1–Zn1 1.954 → 2.010"], "columns": "atom | place at x = 0, in Å from the defect's middle | move to x = 1, in Å | moments at x = 0 and 1, in μB | Bader charges likewise", "nearest_atoms": ["Zn1 | 0.00 0.00 0.00 | 0.00 0.00 0.00 | 0.21 0.00 | 1.57 1.44", "O1 | -0.88 0.88 -1.51 | -0.02 0.02 -0.05 | 0.16 0.00 | -1.22 -1.33", "O2 | 0.88 -0.88 1.51 | 0.02 -0.02 0.05 | 0.16 0.00 | -1.22 -1.33", "O3 | -0.88 0.88 1.51 | -0.02 0.02 0.05 | 0.16 0.00 | -1.22 -1.33", "O4 | 0.88 -0.88 -1.51 | 0.02 -0.02 -0.05 | 0.16 0.00 | -1.22 -1.33", "O5 | 1.43 1.43 0.00 | 0.00 0.00 0.00 | 0.00 0.00 | -1.30 -1.30", "O6 | -1.43 -1.43 0.00 | 0.00 0.00 0.00 | 0.00 0.00 | -1.30 -1.30", "Ge1 | -2.20 2.20 1.44 | 0.02 -0.02 0.01 | 0.00 0.00 | 2.63 2.63", "Ge2 | 2.20 -2.20 1.44 | -0.02 0.02 0.01 | 0.00 0.00 | 2.63 2.63", "Ge3 | 2.20 -2.20 -1.44 | -0.02 0.02 -0.01 | 0.00 0.00 | 2.63 2.63", "Ge4 | -2.20 2.20 -1.44 | 0.02 -0.02 -0.01 | 0.00 0.00 | 2.63 2.63"]}, "curves_in_HSE06": {"columns": "x | Q in u½Å | the cell's energy in eV above its own minimum, of Zn_Ge(-1) | of Zn_Ge(-2). Brackets mark a point that the curve leaves out, as one charge's electrons are changing their state there or before it, and a dash one that wasn't obtained.", "points": ["-2.61 | -2.45 | 2.605 | 5.412", "-1.92 | -1.81 | 1.403 | 3.554", "-1.26 | -1.19 | 0.603 | 2.138", "-0.62 | -0.58 | 0.142 | 1.092", "0.00 | 0.00 | 0.000 | 0.420", "0.25 | 0.24 | 0.023 | 0.237", "0.50 | 0.47 | 0.092 | 0.105", "0.75 | 0.71 | 0.206 | 0.026", "1.00 | 0.94 | 0.364 | 0.000", "1.57 | 1.48 | (0.794) | 0.142", "2.18 | 2.05 | – | 0.603", "2.80 | 2.63 | – | 1.405", "3.43 | 3.23 | – | 2.606"]}, "host_crystal": {"primitive_cell_Å": ["0.0000 0.0000 2.8701", "4.4116 0.0000 0.0000", "0.0000 4.4116 0.0000"], "supercell_matrix": [[3, 0, 2], [-3, 2, 0], [-3, 0, 2]], "nearest_image_Å": 12.3, "means_over_directions_in_r²SCAN": {"optical_permittivity": 4.02, "static_permittivity": 13.1, "mean_longitudinal_optical_phonon_meV": 91}, "masses_of_one_band_and_valley_in_HSE06": {"electron": {"density_of_states": 0.27, "harmonic_mean": 0.27}, "hole": {"density_of_states": 1.3, "harmonic_mean": 1.3}}}, "run_times": ["HSE06 relaxation and search for lower electronic states in our DFT code, 3 runs (144 atoms): 19 to 20 s each on one H100.", "HSE06 in our DFT code: both charges' relaxations, the points of both curves, and the searches for lower electronic states (144 atoms): 129 s on one H100.", "HSE06 relaxation of the perfect supercell, and band edges in the primitive cell, in our DFT code (144 atoms): 15 s on one H100.", "HSE06 electron–phonon couplings with the band edges in our DFT code (144 atoms): 99 s on one H100.", "DD-r²SCAN in our DFT code: both charges' relaxations, the points of both curves, and the searches for lower electronic states (144 atoms): 169 s on one H100.", "DD-r²SCAN relaxation of the perfect supercell, and band edges in the primitive cell, in our DFT code (144 atoms): 16 s on one H100.", "HISS in our DFT code: both charges' relaxations, the points of both curves, and the searches for lower electronic states (144 atoms): 209 s on one H100.", "HISS relaxation of the perfect supercell, and band edges in the primitive cell, in our DFT code (144 atoms): 26 s on one H100.", "r²SCAN in our DFT code: both charges' relaxations, the points of both curves, and the searches for lower electronic states (144 atoms): 583 s on 32 vCPUs (AMD EPYC 9755).", "r²SCAN relaxation of the perfect supercell, and band edges in the primitive cell, in our DFT code (144 atoms): 33 s on 32 vCPUs (Intel Xeon)."]}